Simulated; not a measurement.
{"formula": "Fe14GaSi", "space_group": "P4/mmm", "property": "Bader charges", "method": {"name": "r²SCAN, with Bader's analysis of the density", "program": "our DFT code", "known_error": "In our tests on over 100 crystals, our DFT code's and VASP's mean charges of an element differed by 0.01 e in the median, and by about 0.3 e at most, in perchlorates, where our DFT code's match a calculation with all the electrons."}, "notes": ["A Bader charge is not an oxidation state: in a salt it's usually smaller, and in an alloy it also counts how the atoms share the space.", "Our own script averages the atoms' charges, and gives any maximum of the density on a bond between two like atoms of a non-metal or metalloid to those atoms.", "Electrons between the atoms, as in an electride, count as an atom's unless the density has a maximum there.", "The remaining notes are on the crystal's structure and ground state.", "r²SCAN puts the magnetic metals Cr, Fe and Co too low in energy beside many of their compounds, so one that has been made can seem unstable, most of all where that element is among its competing phases.", "r²SCAN can give a metal moments that are too large, or that the real one lacks, and can choose the wrong order."], "structure": {"cell": {"a": 4.961, "c": 7.779}, "sites": [["Fe", "1a", 0, 0, 0], ["Fe", "1c", 0.5, 0.5, 0], ["Fe", "2e", 0, 0.5, 0.5], ["Fe", "2f", 0, 0.5, 0], ["Fe", "8r", 0.2513, 0.2513, 0.2551], ["Ga", "1b", 0, 0, 0.5], ["Si", "1d", 0.5, 0.5, 0.5]], "relaxed_in": "r²SCAN", "starting_structure": "a calculated one from the Alexandria database"}, "values": {"mean_charges_e": {"Fe": 0.03, "Ga": -0.09, "Si": -0.38}, "mean_basin_volumes_Å3": {"Fe": 11.8, "Ga": 12.7, "Si": 13.9}}, "ground_state": {"method": "r²SCAN", "program": "our DFT code", "energy_above_hull_meV_per_atom": 64, "magnetic_order": "ferromagnetic"}, "run_times": {"this_property": ["Our DFT code, r²SCAN single point with Bader charges (16 atoms, 1,210 k-points, spin-polarised): 80 s on 16 vCPUs (AMD EPYC)."]}}